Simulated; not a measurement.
{"formula": "Ti7VN8", "space_group": "Fm-3m", "property": "dilute substitutional solute", "of": {"solute": "Si"}, "method": {"name": "r²SCAN supercell, relaxed in a fixed cell and corrected for its strain", "program": "dft", "known_error": "In pure non-magnetic metals, plain r²SCAN missed 22 measured heats of solution by 0.13 eV on average and up to 0.5, 32 changes of volume by 0.6 Å³ and up to 3.8, with transition metals' the worst, and 18 bindings with a vacancy by 0.07 eV and up to 0.2, and all three heats at saturation were 0.3 to 0.7 eV too high; no compound was checked; no magnet was checked in this functional."}, "notes": ["One atom of Si took the place of one of Ti or V or N in a ferrimagnetic supercell of 96 atoms that repeats every 10.4 Å, and the atoms were relaxed in the fixed cell. Each of five unlike sites was calculated.", "No site between the atoms was calculated. Each relaxation kept its starting symmetry, so a lower form with less would have been missed. Zero-point motion and the entropy of vibrations are left out.", "An element's sites are numbered in the order in which the structure lists them.", "The remaining notes are on the crystal's structure and ground state.", "r²SCAN can give a metal moments that are too large, or that the real one lacks, and can choose the wrong order."], "values": {"replaces": "Ti", "site": ["Ti", "4a", 0, 0, 0], "heat_of_solution_from_its_element_eV": 0.82, "chemical_potential_of_the_replaced_atom_for_that_heat_from_its_element_eV": -2.86, "heat_of_solution_at_saturation_eV": 2.15, "change_of_volume_Å3_per_solute_atom": -2.6}, "structure": {"cell": {"a": 8.452}, "sites": [["Ti", "4a", 0, 0, 0], ["Ti", "24d", 0, 0.25, 0.25], ["V", "4b", 0.5, 0.5, 0.5], ["N", "8c", 0.25, 0.25, 0.25], ["N", "24e", 0.249, 0, 0]], "relaxed_in": "r²SCAN", "starting_structure": "an ordered model of a disordered alloy, made by putting other elements into a structure from the Materials Project or the Crystallography Open Database and relaxing it with the learned potential PET-OMat"}, "ground_state": {"method": "r²SCAN", "program": "dft", "energy_above_hull_meV_per_atom": 5, "magnetic_order": "ferrimagnetic"}, "notes_on_the_results": {"notes": ["Its heat of solution on Ti1 is 0.82 eV, counted from Si (space group Fd-3m). That is for the growth of the host that favours the solute most, with a chemical potential, counted from the element at 0 K, of −2.86 eV for Ti, in equilibrium with N₂ gas at 1000 K and 1 bar and solid VN from the Materials Project. It would be 0.90 eV on Ti2, 1.08 eV on V, 4.76 eV on N2 and 4.91 eV on N1, in the growth that favours each. So those differences aren't site preferences. In a growth in which the host is poorest in Ti, the Si prefers the site of Ti1 to that of V by 0.26 eV. In a growth in which the host is poorest in V, the Si prefers the site of Ti1 to that of V by 0.26 eV. In a growth in which the host is poorest in N, the Si prefers the site of Ti1 to that of V by 0.26 eV. At saturation the heat on Ti1 is 2.15 eV, with chemical potentials, counted from the elements at 0 K, of −0.46 eV for Si and −1.99 eV for Ti, in equilibrium with solid TiN from the Materials Project, solid Si₃N₄ from the Materials Project and solid V₁₀Si₆N (structure by analogy). That heat depends on how stable solid V₁₀Si₆N really is, for which only a predicted structure was used. The higher that is, the less dissolves.", "Relaxing moves the nearest atoms: 6 N by 0.16 Å inwards on average. By the cell's stress and the host's bulk modulus, each atom of Si would shrink the crystal by 2.6 Å³, or 28% of a mean atom's volume. The Si has next to no moment. It changes the crystal's net moment by +0.71 μB."]}, "run_times": {"this_property": ["Choice of a supercell: 2 s on 16 vCPUs (Intel Xeon).", "r²SCAN single point, 7 runs (spin-polarised): from 31 s (16 atoms, 1,080 k-points) to 10 min (96 atoms, 180 k-points) on 16 vCPUs, summing to 29 min.", "r²SCAN single point (96 atoms, 180 k-points, spin-polarised): 6.1 min on 32 vCPUs (AMD EPYC).", "r²SCAN relaxation in a fixed cell, 10 runs (96 atoms, 3×3×3 k-mesh, spin-polarised): from 78 s (4 steps) to 4.6 min (6 steps) on 16 vCPUs (AMD EPYC), summing to 28 min.", "Together these used 18 vCPU-hours.", "Its runs, timed or not, include those on the perfect crystal, but not any shared ones behind its elements' energies and its competing phases."]}}